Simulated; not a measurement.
{"formula": "NaInF3", "space_group": "C2/m", "property": "electric field gradients and quadrupole couplings", "method": {"name": "r²SCAN", "program": "dft", "known_error": "In our tests on 74 crystals, 83 quadrupole couplings of various elements lay typically 10% from the measured ones, and within 25% four times in five, though small ones can be far off."}, "notes": ["The gradients are for atoms at rest. Vzz is the tensor's principal value of largest size. A coupling is the size of eQVzz/h, for the isotope's tabulated quadrupole moment Q (Stone, IAEA, INDC(NDS)-0833, 2021). A site's number counts its element's sites in the structure's order.", "Spin–orbit coupling is left out, which can move the gradients at and beside In. In our tests it moved some heavy elements' by next to nothing, and Bi's in Bi₂Se₃ by over half.", "The remaining notes are on the crystal's structure and ground state.", "The gap of a halide in r²SCAN is typically 25 to 35% too narrow, by our tests."], "caution": "Some of these results are doubtful; see the notes after them.", "values": {"sites": {"Na": {"Vzz_1e21_V_per_m2": 0.63, "asymmetry": 0.85, "isotope": "23Na", "quadrupole_coupling_size_MHz": 1.58, "highest_NQR_line_MHz": 0.88}, "In": {"Vzz_1e21_V_per_m2": -22.8, "asymmetry": 0.37, "Vzz_axis": "towards a neighbouring F", "isotope": "115In", "quadrupole_coupling_size_MHz": 425, "highest_NQR_line_MHz": 70.0}, "F1": {"Vzz_1e21_V_per_m2": -6.74, "asymmetry": 0.49}, "F2": {"Vzz_1e21_V_per_m2": -6.85, "asymmetry": 0.43}, "F3": {"Vzz_1e21_V_per_m2": 7.96, "asymmetry": 0.15}}}, "structure": {"cell": {"a": 11.916, "b": 3.367, "c": 8.236, "beta": 108}, "sites": [["Na", "4i", 0.1802, 0, 0.1179], ["In", "4i", 0.4513, 0, 0.3259], ["F", "4i", 0.0466, 0, 0.2544], ["F", "4i", 0.1813, 0, 0.705], ["F", "4i", 0.3646, 0, 0.0655]], "relaxed_in": "r²SCAN", "starting_structure": "a calculated one from the Alexandria database"}, "ground_state": {"method": "r²SCAN", "program": "dft", "energy_above_hull_meV_per_atom": 33, "magnetic_order": "none"}, "notes_on_the_results": {"notes": ["By Löwdin's projections, In's p orbital along the axis of Vzz holds 0.55 electrons, and the two across it 0.29 each on average. These counts move charge from anions to cations, so they compare only between sites with like neighbours, and to about 0.03 electron. In our tests such counts followed large changes of a gradient, but not always those of about 10%.", "Where the asymmetry is near 1, Vzz's sign and axis say little.", "The remaining notes are on the crystal's structure and ground state.", "The crystal's relaxation began in space group P-1 with 10 atoms in the primitive cell, and ended within 0.03 Å of the higher symmetry of space group C2/m.", "Learned potentials relaxed some other structures of this formula and put them higher, and DFT didn't calculate them, so one may still be lower."]}, "run_times": {"this_property": ["r²SCAN single point with electric field gradients (10 atoms, 264 k-points): 7 s on 16 vCPUs (Intel Xeon).", "r²SCAN single point (10 atoms, 264 k-points): 8 s on 16 vCPUs (Intel Xeon).", "Together these used 4.0 vCPU-minutes."]}}